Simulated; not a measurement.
{"formula": "LiAlSi", "space_group": "F-43m", "property": "infrared spectrum", "method": {"name": "r²SCAN, from the harmonic vibrations at Γ and the Born charges", "program": "dft", "known_error": "In our tests of r²SCAN on 200 measured infrared and Raman lines of 41 crystals, half of the frequencies were within 1.6% and nine in ten within 7%, soft ones worst, but no intensity was compared with a measurement."}, "notes": ["By symmetry, the optical modes are 2T2, seen in both Raman and infrared spectra.", "Only a few kinds of bond are examined in naming a mode's motion, so it may also stretch others.", "The lines are at their harmonic, transverse frequencies. Stability away from Γ wasn't calculated. Intensities are areas, averaged over directions and for a mole of the formula as it's written. A relative one has the largest as 100. Only the main shares of the kinetic energy are given."], "caution": "The crystal's structure or ground state is in some doubt; see the notes after the results.", "values": {"infrared_active_lines": 2, "strongest_line_cm-1": 375, "its_intensity_km_per_mol": 1404, "total_intensity_km_per_mol": 1449, "highest_polar_longitudinal_frequency_cm-1": 419, "lines": [{"frequency_cm-1": 355, "symmetry": "T2", "relative_intensity": 3, "raman_active": true, "kinetic_energy": "Li 74%, Al 25%"}, {"frequency_cm-1": 375, "symmetry": "T2", "relative_intensity": 100, "raman_active": true, "kinetic_energy": "Si 54%, Al 31%", "motion": "stretches Al–Si"}]}, "structure": {"cell": {"a": 5.918}, "sites": [["Li", "4a", 0, 0, 0], ["Al", "4b", 0.5, 0.5, 0.5], ["Si", "4c", 0.25, 0.25, 0.25]], "relaxed_in": "r²SCAN", "starting_structure": "a measured one from the Crystallography Open Database"}, "ground_state": {"method": "r²SCAN", "program": "dft", "energy_above_hull_meV_per_atom": 0, "magnetic_order": "none"}, "notes_on_the_results": {"notes": ["The Born charges, as means over directions and each element's atoms, are 0.98 for Li, 1.68 for Al and −2.66 for Si. A flat surface's strongest phonon polariton, at which the permittivity is −1, lies at 417 cm⁻¹.", "The remaining notes are on the crystal's structure and ground state.", "In r²SCAN, a gap as narrow as this crystal's is often half the real one, or less."]}, "run_times": {"this_property": ["r²SCAN DFPT Γ-point phonons, permittivity and Born charges with their ground state (3 atoms, 7×7×7 k-mesh, 12×12×12 k-mesh for the density and further k-points of its own for the field's response): 17 s on 4 vCPUs (AMD EPYC)."]}}